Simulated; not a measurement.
{"formula": "Fe2Ir3", "space_group": "R-3m", "property": "optical response and colour of a metal", "method": {"name": "r²SCAN", "program": "dft", "known_error": "In our tests on 21 metals, its reflectance near 633 nm missed the measured one by 4 percentage points in the median, but by 19 to 28 in copper, TiN and AuAl₂, and in an earlier test by 38 in VN."}, "notes": ["The spectrum is that of independent particles, without local fields or spin–orbit coupling. The free electrons' damping isn't calculated, but taken as 0.1 eV. The transitions between bands are smeared by 0.1 eV, and their lifetimes, which would smooth peaks and dips, are left out.", "A reflectance is a flat surface's at normal incidence, and the colour is that of its mirror reflection in daylight. They and ε are means over polarisations. The film is free-standing and has that mean ε, and the sunlight is AM1.5G. The sphere is far smaller than the wavelength, and a value for a range is a mean over photon energy.", "These are the figures of the magnetic order that is given, and can change much with that order. The plasma energy and colour can be far off if the moments are false.", "The lowest plasmon is taken as the first energy at which ε₁ rises through zero with an ε₂ under 2, or under 5 if that zero is sharp.", "The remaining notes are on the crystal's structure and ground state.", "r²SCAN puts the magnetic metals Cr, Fe and Co too low in energy beside many of their compounds, so one that has been made can seem unstable, most of all where that element is among its competing phases.", "r²SCAN can give a metal moments that are too large, or that the real one lacks, and can choose the wrong order."], "values": {"unscreened_plasma_energy_of_free_electrons_eV": 6.0, "least_unscreened_plasma_energy_over_polarisations_eV": 3.05, "polarisation_of_plasmon_and_onset": "across c", "lowest_plasmon_eV": null, "interband_onset_eV": null, "reflectance_percent": {"450 nm": 63, "550 nm": 68, "633 nm": 72, "650 nm": 72}, "permittivity_at_633_nm": {"ε1": -16, "ε2": 30}, "interband_ε2": {"0.5 eV": 125, "0.75 eV": 95, "1 eV": 61, "1.25 eV": 55, "1.5 eV": 43, "2 eV": 28, "3 eV": 19, "5 eV": 6.7}, "plasmonic_quality_−ε1/ε2_at_633_nm": 0.55, "colour_CIELAB": {"L*": 86, "a*": 1, "b*": 4, "C*": 4}, "sunlight_absorbed_by_an_opaque_piece_percent": 27, "daylight_through_a_10_nm_film_percent": 15, "width_of_hyperbolic_range_eV": 0.0, "absorption_of_a_small_sphere_in_water_um2_per_um3": {"400 to 700 nm": 10, "700 to 1350 nm": 2.4}, "mean_interband_ε2_from_800_to_2500_nm": 72}, "structure": {"cell": {"a": 2.697, "c": 32.188}, "sites": [["Fe", "6c", 0, 0, 0.3991], ["Ir", "3a", 0, 0, 0], ["Ir", "6c", 0, 0, 0.2025]], "relaxed_in": "r²SCAN", "starting_structure": "a calculated one from the Alexandria database"}, "ground_state": {"method": "r²SCAN", "program": "dft", "energy_above_hull_meV_per_atom": 88, "magnetic_order": "antiferromagnetic"}, "notes_on_the_results": {"notes": ["The free electrons' plasma energy is 6.00 eV (7.0 across c and 3.1 along c). The plasmon is given for light polarised across c, where the crystal conducts best. That polarisation's ε₁ first rises through zero at 7.93 eV, but with an ε₂ of 3.7 that is too damped to count as a plasmon. With such a loss a zero counts only if its width is under a fifth of its energy, and this one's width is 1.80 eV. That polarisation has no plasmon up to 24 eV.", "For light polarised across c, the ε₂ of the transitions between bands is already over 1 at 0.3 eV, the lowest energy that is looked at, so no onset is given.", "At 633 nm, by axis, ε is −23 + 26i across c and −3.4 + 37i along c. Depending on the polarisation, it reflects 76% across c and 65% along c, a contrast of 11 points.", "The absorption of a small sphere of it in water has no strong, clear peak between 0.5 and 5 eV, but rises to 74 μm² per μm³ by 5 eV. The sphere's plasmon needs ε₁ near −3.5 and a small ε₂.", "From 1.01 eV to 1.27 eV, ε₁ is negative for one polarisation and positive for another, and that is the widest of several such stretches. But to count as hyperbolic it has to be larger in size than ε₂ in both, and no such range is 0.05 eV wide. Within that stretch it comes nearest at 1.16 eV, where ε is −41 + 55i across c and 6.2 + 61i along c."]}, "run_times": {"this_property": ["r²SCAN single point with independent-particle optics (5 atoms, 1,568 k-points, 47 empty bands, spin-polarised): 26 min on 4 vCPUs (AMD EPYC)."]}}